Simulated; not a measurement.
{"formula": "Cu2ZrSe3", "space_group": "P2_1/m", "property": "Bader charges", "method": {"name": "r²SCAN+rVV10, with Bader's analysis of the density", "program": "our DFT code", "known_error": "In our tests on over 100 crystals, our DFT code's and VASP's mean charges of an element differed by 0.01 e in the median, and by about 0.3 e at most, in perchlorates, where our DFT code's match a calculation with all the electrons."}, "notes": ["Sites are numbered by element in the order of the structure's list, and are given only where an element's atoms differ by 0.05 e or more.", "A Bader charge is not an oxidation state: in a salt it's usually smaller, and in an alloy it also counts how the atoms share the space.", "Our own script averages the atoms' charges, and gives any maximum of the density on a bond between two like atoms of a non-metal or metalloid to those atoms.", "The remaining notes are on the crystal's structure and ground state.", "r²SCAN+rVV10 puts Cu's and Ag's filled d levels too high, so such a compound's gap is typically 0.6 to 1.1 eV too narrow, and can close."], "values": {"mean_charges_e": {"Cu": 0.26, "Zr": 1.87, "Se": -0.8}, "charges_of_unlike_sites_e": {"Cu1": 0.23, "Cu2": 0.29, "Se1": -0.72, "Se2": -0.84, "Se3": -0.83}, "mean_basin_volumes_Å3": {"Cu": 13.3, "Zr": 13.6, "Se": 29.9}}, "structure": {"cell": {"a": 6.99, "b": 3.777, "c": 10.033, "beta": 101}, "sites": [["Cu", "2e", 0.0574, 0.25, 0.424], ["Cu", "2e", 0.582, 0.25, 0.0835], ["Zr", "2e", 0.2465, 0.25, 0.7058], ["Se", "2e", 0.5907, 0.25, 0.8388], ["Se", "2e", 0.7245, 0.25, 0.4955], ["Se", "2e", 0.935, 0.25, 0.1767]], "relaxed_in": "r²SCAN+rVV10", "starting_structure": "a calculated one from the Alexandria database"}, "ground_state": {"method": "r²SCAN+rVV10", "program": "our DFT code", "energy_above_hull_meV_per_atom": 45, "magnetic_order": "none"}, "notes_on_the_results": {"notes": ["The remaining notes are on the crystal's structure and ground state.", "The crystal lies 45 meV per atom above another structure of this formula, one built by analogy with a form of Cu₂ZrTe₃, in space group C2/m."]}, "run_times": {"this_property": ["Our DFT code, r²SCAN+rVV10 single point with Bader charges (12 atoms, 150 k-points): 12 s on 16 vCPUs (AMD EPYC)."]}}